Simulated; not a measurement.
{"formula": "RbPrSe2", "space_group": "R-3m", "property": "electric field gradients and quadrupole couplings", "method": {"name": "r²SCAN+rVV10", "program": "our DFT code", "known_error": "In our tests on 74 crystals, 83 quadrupole couplings of various elements lay typically 10% from the measured ones, and within 25% four times in five, though small ones can be far off."}, "notes": ["The gradients are for atoms at rest. Vzz is the tensor's principal value of largest size. A coupling is the size of eQVzz/h, for the isotope's tabulated quadrupole moment Q (Stone, IAEA, INDC(NDS)-0833, 2021).", "Any hyperfine field from the 4f moments of Pr is left out.", "The remaining notes are on the crystal's structure and ground state.", "Pr is calculated as trivalent, with its 4f electrons held in the core, so their moment and levels are left out. Its PAW file is pslibrary's, regenerated with an added f projector that was set by agreement with VASP.", "The gap in r²SCAN+rVV10 is usually too narrow, but the 4f levels that are left out, above all Pr's and Tb's, can really lie inside a wide gap, and make the real one narrower still."], "structure": {"cell": {"a": 4.37, "c": 23.75}, "sites": [["Rb", "3a", 0, 0, 0], ["Pr", "3b", 0, 0, 0.5], ["Se", "6c", 0, 0, 0.2351]], "relaxed_in": "r²SCAN+rVV10", "starting_structure": "a measured one from the Crystallography Open Database"}, "values": {"sites": {"Rb": {"Vzz_1e21_V_per_m2": -4.07, "asymmetry": 0.0, "Vzz_axis": "along c", "isotope": "87Rb", "quadrupole_coupling_size_MHz": 13.1, "highest_NQR_line_MHz": 6.57}, "Pr": {"Vzz_1e21_V_per_m2": null}, "Se": {"Vzz_1e21_V_per_m2": 0.15, "asymmetry": 0.0}}}, "ground_state": {"method": "r²SCAN+rVV10", "program": "our DFT code", "energy_above_hull_meV_per_atom": 0, "magnetic_order_without_4f_moments": "none"}, "notes_on_the_results": {"notes": ["In 10²¹ V/m², Vzz comes out as +2.84 (asymmetry 0.00) at Pr. That isn't given as a value, since the 4f electrons are frozen as a round shell, which leaves out their own gradient."]}, "run_times": {"this_property": ["Our DFT code, r²SCAN+rVV10 single point with electric field gradients (4 atoms, 338 k-points): 5 s on 4 vCPUs (AMD EPYC)."]}}